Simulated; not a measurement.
{"formula": "NaMgScF6", "space_group": "P-31c", "property": "Bader charges", "method": {"name": "r²SCAN, with Bader's analysis of the density", "program": "our DFT code", "known_error": "In our tests on over 100 crystals, our DFT code's and VASP's mean charges of an element differed by 0.01 e in the median, and by about 0.3 e at most, in perchlorates, where our DFT code's match a calculation with all the electrons."}, "notes": ["A Bader charge is not an oxidation state: in a salt it's usually smaller, and in an alloy it also counts how the atoms share the space.", "Our own script averages the atoms' charges, and gives any maximum of the density on a bond between two like atoms of a non-metal or metalloid to those atoms.", "The remaining notes are on the crystal's structure and ground state.", "The gap of a halide in r²SCAN is typically 25 to 35% too narrow, by our tests."], "structure": {"cell": {"a": 5.333, "c": 9.516}, "sites": [["Na", "2b", 0, 0, 0], ["Mg", "2c", "1/3", "2/3", 0.25], ["Sc", "2d", "2/3", "1/3", 0.25], ["F", "12i", 0.0046, 0.364, 0.1393]], "relaxed_in": "r²SCAN", "starting_structure": "a calculated one from the Alexandria database"}, "values": {"mean_charges_e": {"Na": 0.92, "Mg": 1.79, "Sc": 2.24, "F": -0.82}, "mean_basin_volumes_Å3": {"Na": 8.5, "Mg": 4.5, "Sc": 8.2, "F": 16.0}}, "ground_state": {"method": "r²SCAN", "program": "our DFT code", "energy_above_hull_meV_per_atom": 37, "magnetic_order": "none"}, "run_times": {"this_property": ["Our DFT code, r²SCAN single point with Bader charges (18 atoms, 196 k-points): 25 s on 4 vCPUs (Intel Xeon)."]}}